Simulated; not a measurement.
{"formula": "SiO2", "space_group": "Imma", "property": "spin–orbit splittings at the band edges", "method": {"name": "r²SCAN with spin–orbit coupling", "program": "dft", "known_error": "In our tests on 11 semiconductors with no atom heavier than tellurium, r²SCAN's split-off energies were typically 5% under the measured ones (in Carrier and Wei, arXiv:cond-mat/0403409), while its gaps are usually too narrow, and its spin splittings have had only one test against measurement (Sakano et al., arXiv:1205.3005)."}, "notes": ["The bands, and so the gap, were made self-consistent with spin–orbit coupling, with no atom moved.", "The crystal has an inversion, which with time reversal keeps every level twofold, so no band's spins are split.", "The remaining notes are on the crystal's structure and ground state.", "A crystal with this formula and space group has been made, but this one began from another, predicted structure, and needn't have the same arrangement of atoms.", "The gap in r²SCAN is typically 20 to 30% too narrow, by our tests."], "caution": "The crystal's structure or ground state is in some doubt; see the notes after the results.", "structure": {"cell": {"a": 5.247, "b": 9.526, "c": 8.895}, "sites": [["Si", "8h", 0, 0.084, 0.1555], ["O", "4a", 0, 0, 0], ["O", "4e", 0, 0.25, 0.1207], ["O", "8g", 0.25, 0.0416, 0.25]], "relaxed_in": "r²SCAN", "starting_structure": "a calculated one from the Materials Project"}, "values": {"r²SCAN_gap_without_the_coupling_eV": 6.18, "r²SCAN_gap_with_the_coupling_eV": 6.18, "valence_top_at": "Γ", "conduction_bottom_at": "Γ", "valence_spin_splitting_meV": 0, "valence_spin_splitting_coefficient_α_eV_Å": 0, "conduction_spin_splitting_meV": 0, "conduction_spin_splitting_coefficient_α_eV_Å": 0}, "measured": ["Measured on SiO2 (quartz, P3121): band gap 9.0 eV (approximate).", "Measured on SiO2 (phase not stated): band gap 8.95 eV."], "ground_state": {"method": "r²SCAN", "program": "dft", "energy_above_hull_meV_per_atom": 21, "magnetic_order": "none"}, "notes_on_the_results": {"notes": ["Without the coupling, neither edge is a threefold level that lies clear of the other bands, so no split-off energy is given.", "The remaining notes are on the crystal's structure and ground state.", "The crystal lies 21 meV per atom above another structure of this formula, a measured one (COD 9005017) in space group P3_221."]}, "run_times": {"this_property": ["r²SCAN+SOC single point with band energies (12 atoms, 45 k-points, with a search for the band edges over many further k-points): 10 s on 16 vCPUs (Intel Xeon)."]}}